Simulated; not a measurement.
{"formula": "TiFe4Al3", "space_group": "P4/mmm", "property": "orbital make-up of the electronic states", "method": {"name": "r²SCAN, with Löwdin's projections of the states", "program": "our DFT code", "known_error": "In our tests on 61 crystals, our DFT code and VASP agreed within 0.05 eV on a centre and 1 point on a share nine times in ten, but another choice of orbitals often changes a share by 10 to 60% of itself, and typically moves a centre by 0.1 eV, or by 0.3 for an early metal's d and 0.7 for a metal's p."}, "notes": ["Our DFT code projects the states on free atoms' orbitals, made orthogonal by Löwdin's method, and our own script averages over energy, so counts and shares are approximate.", "A shell's centre is the mean energy of the middle 80% of its filled states, over all its element's atoms, and its marks are the means around their 10% and 90% points. Its count includes its share of the bonds, so a formally empty shell has one too.", "Energies are from the Fermi level, and states are counted down to −12 eV, or −17 for Ti 3d and Al 3p. A shell may have gaps between its marks, so its centre is a mean and needn't be a level. Weight in a distant band can pull a mark far out, and the centre too.", "Densities of states are of both spins, and are converged to about 5%, except beside narrow peaks and in dips. Those at the Fermi level are averaged over about 0.1 eV, so beside a steep edge they take in its tail.", "The rest of the states lies in shells that aren't named, such as most elements' outer s, or in no orbital, as between the atoms. Most metals' empty p shells aren't projected on, so their neighbours' counts and shares take in part of that weight.", "The remaining notes are on the crystal's structure and ground state.", "r²SCAN puts the magnetic metals Cr, Fe and Co too low in energy beside many of their compounds, so one that has been made can seem unstable, most of all where that element is among its competing phases.", "r²SCAN can give a metal moments that are too large, or that the real one lacks, and can choose the wrong order."], "caution": "The crystal's structure or ground state is in some doubt; see the notes after the results.", "structure": {"cell": {"a": 2.972, "c": 11.157}, "sites": [["Ti", "1a", 0, 0, 0], ["Fe", "2h", 0.5, 0.5, 0.13], ["Fe", "2h", 0.5, 0.5, 0.3832], ["Al", "1b", 0, 0, 0.5], ["Al", "2g", 0, 0, 0.2498]], "relaxed_in": "r²SCAN", "starting_structure": "a calculated one from the Alexandria database"}, "values": {"filled_shells": {"Ti 3d": {"electrons_per_atom": 2.9, "centre_eV": -2.03, "lower_mark_eV": -3.6, "upper_mark_eV": -1.0}, "Fe 3d": {"electrons_per_atom": 7.0, "centre_eV": -1.98, "lower_mark_eV": -4.0, "upper_mark_eV": -0.6}, "Al 3p": {"electrons_per_atom": 2.4, "centre_eV": -3.95, "lower_mark_eV": -7.7, "upper_mark_eV": -1.2}}, "states_at_the_fermi_level_per_eV_per_atom": 0.43, "mean_states_per_eV_per_atom_in_ranges_from_the_fermi_level": {"−1.5 to 0 eV": 1.12, "−0.3 to 0 eV": 0.49, "0 to 0.3 eV": 0.36, "0 to 1.5 eV": 0.64}, "shares_at_the_fermi_level_percent": {"Fe 3d": 74, "Al 3p": 11, "Ti 3d": 4, "the rest": 11}, "states_at_the_fermi_level_per_eV_per_atom_of_its_element": {"Ti 3d": 0.15, "Fe 3d": 0.63, "Al 3p": 0.12}}, "ground_state": {"method": "r²SCAN", "program": "our DFT code", "energy_above_hull_meV_per_atom": 93, "magnetic_order": "antiferromagnetic"}, "notes_on_the_results": {"notes": ["Within 1.5 eV of the Fermi level the density of states, per eV and atom and averaged over about 0.1 eV, is highest (1.51) at the lower end of that range. Within 1.5 eV of the Fermi level it is lowest (0.29) at +0.25 eV.", "The remaining notes are on the crystal's structure and ground state.", "In its magnetic order, a distortion strains the crystal by up to 0.2%, which is averaged out in the structure that is given."]}, "run_times": {"this_property": ["Our DFT code, r²SCAN single point with density of states (16 atoms, 288 k-points, 1,452-point k-mesh for the density of states, spin-polarised): 2.2 min on 16 vCPUs (AMD EPYC)."]}}